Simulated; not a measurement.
{"formula": "Hf2MnZn", "space_group": "P4/mmm", "property": "relaxed structure and formation energy", "method": {"name": "r²SCAN", "program": "dft", "known_error": "On alloys and other crystals with few anions or none in our tests, it missed measured formation enthalpies by 0.05 eV per atom and volumes by 1.5% on average. Its competing phases and elements may have used any of our builds. Put on one zero, their energies agreed within 0.13 meV per atom in nine of ten, but about one magnetic run in fifty ended in another state."}, "notes": ["A learned potential took the relaxation's first steps, and DFT finished it. No distortion of lower symmetry was looked for, except any that an order of spins or orbitals brings, so the crystal may be unstable against one.", "The values with spin–orbit coupling rest on a further run, with no atom moved. All the others leave it out.", "The hull is built from a list of measured and predicted phases of these elements, in the same method. Most of those were relaxed by a learned potential and then loosely by DFT, which in a few left the potential's cell as it was.", "In our tests the cohesive energies of 22 transition metals missed by 0.4 eV per atom on average, and a compound carries its elements' errors in proportion.", "The states at the Fermi level are averaged over about 0.1 eV.", "The formation energy is relative to hcp Hf, antiferromagnetic δ-Mn (lower in r²SCAN than its usual form) and hcp Zn."], "caution": "Some of these results are doubtful; see the notes after them.", "values": {"formation_energy_eV_per_atom": -0.159, "energy_above_hull_meV_per_atom": 50, "cohesive_energy_eV_per_atom": 4.52, "band_gap_eV": 0.0, "states_at_fermi_level_per_eV_per_atom": 0.48, "unenhanced_sommerfeld_coefficient_mJ_per_K2_per_mol_of_atoms": 1.14, "density_g_per_cm3": 11.83, "volume_Å3_per_atom": 16.75, "magnetic_order": "none", "formation_energy_with_spin_orbit_eV_per_atom": -0.166, "band_gap_with_spin_orbit_eV": 0.0, "states_at_fermi_level_with_spin_orbit_per_eV_per_atom": 0.5, "dimensions_of_bonding": 3, "is_polar": false, "nearest_neighbours_Å": {"Hf–Mn": 2.72, "Hf–Zn": 2.86}, "neighbours": {"Hf": "4 Mn at 2.72 Å, 4 Zn at 2.86 Å and 6 Hf (1 at 3.01, 4 at 3.21 and 1 at 3.49 Å)", "Mn": "8 Hf at 2.72 Å, 4 Mn at 3.21 Å and 2 Zn at 3.25 Å", "Zn": "8 Hf at 2.86 Å, 4 Zn at 3.21 Å and 2 Mn at 3.25 Å"}, "lowest_mixture_of_other_formulas": [{"formula": "Hf2Zn", "space_group": "I4/mmm", "share_of_atoms": 0.422, "formation_energy_eV_per_atom": -0.202, "structure_is_from": "the Materials Project"}, {"formula": "HfMn2", "space_group": "P6_3/mmc", "share_of_atoms": 0.375, "formation_energy_eV_per_atom": -0.192, "structure_is_from": "the Materials Project"}, {"formula": "Hf6Zn7", "space_group": "R-3m", "share_of_atoms": 0.203, "formation_energy_eV_per_atom": -0.256, "structure_is_from": "OQMD"}], "energy_above_that_mixture_meV_per_atom": 50}, "structure": {"cell": {"a": 3.211, "c": 6.497}, "sites": [["Hf", "2g", 0, 0, 0.2318], ["Mn", "1c", 0.5, 0.5, 0], ["Zn", "1d", 0.5, 0.5, 0.5]], "relaxed_in": "r²SCAN", "before_relaxation": {"source": "a calculated one from the Open Quantum Materials Database", "space_group": "P4/mmm", "cell": {"a": 3.209, "c": 6.564}, "sites": [["Hf", "2g", 0, 0, 0.2305], ["Mn", "1c", 0.5, 0.5, 0], ["Zn", "1d", 0.5, 0.5, 0.5]]}}, "notes_on_the_results": {"notes": ["Learned potentials relaxed some other structures of this formula and put them higher, and DFT didn't calculate them, so one may still be lower. The nearest is in space group Fm-3m, and is estimated to lie about 15 meV per atom higher.", "The relaxed crystal is itself among the listed phases, one from OQMD.", "This is the lowest state found from 12 collinear starts. With the two compared states relaxed and with the full k-points, this state lies 67 meV per Mn below parallel spins."]}, "run_times": {"relaxation_and_ground_state": ["The learned potential PET-OMat, first guess at the structure, which DFT may not use (4 atoms): 11 s on 4 vCPUs (AMD EPYC).", "r²SCAN single point, 15 runs: from 6 s (4 atoms, 800 k-points, light settings) to 42 s (8 atoms, 400 k-points, spin-polarised, light settings) on 4 vCPUs (AMD EPYC), summing to 4.5 min.", "r²SCAN single point (16 atoms, 180 k-points, spin-polarised, light settings): 23 s on 16 vCPUs (AMD EPYC).", "r²SCAN relaxation, 2 runs (4 atoms): 9 s (512 k-points, 4 steps) and 20 s (486 k-points, spin-polarised, 6 steps) on 4 vCPUs (AMD EPYC).", "r²SCAN relaxation, 2 runs (4 atoms): 12 s (3,150 k-points, 5 steps) and 20 s (2,800 k-points, spin-polarised, 4 steps) on 16 vCPUs (AMD EPYC).", "r²SCAN single point (4 atoms, 512 k-points, spin-polarised, light settings): 18 s on 4 vCPUs (AMD EPYC).", "r²SCAN single point with band energies (4 atoms, 648 k-points, bands at 277 k-points): 11 s on 4 vCPUs (AMD EPYC).", "r²SCAN single point with density of states (4 atoms, 1,944 k-points): 15 s on 4 vCPUs (AMD EPYC).", "r²SCAN+SOC single point with density of states (4 atoms, 1,944 k-points): 14 s on 16 vCPUs (AMD EPYC).", "Together these used 42 vCPU-minutes."]}}